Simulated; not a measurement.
{"formula": "Hf2Zn2Al", "space_group": "P4/mbm", "property": "Bader charges", "method": {"name": "r²SCAN, with Bader's analysis of the density", "program": "our DFT code", "known_error": "In our tests on over 100 crystals, our DFT code's and VASP's mean charges of an element differed by 0.01 e in the median, and by about 0.3 e at most, in perchlorates, where our DFT code's match a calculation with all the electrons."}, "notes": ["A Bader charge is not an oxidation state: in a salt it's usually smaller, and in an alloy it also counts how the atoms share the space.", "Our own script averages the atoms' charges, and gives any maximum of the density on a bond between two like atoms of a non-metal or metalloid to those atoms.", "Electrons between the atoms, as in an electride, count as an atom's unless the density has a maximum there.", "The values leave out spin–orbit coupling."], "structure": {"cell": {"a": 6.497, "c": 4.144}, "sites": [["Hf", "4g", 0.1694, 0.6694, 0], ["Zn", "4h", 0.3682, 0.8682, 0.5], ["Al", "2b", 0, 0, 0.5]], "relaxed_in": "r²SCAN", "starting_structure": "a calculated one from the Alexandria database"}, "values": {"mean_charges_e": {"Hf": 1.32, "Zn": -1.62, "Al": 0.59}, "mean_basin_volumes_Å3": {"Hf": 16.2, "Zn": 20.4, "Al": 14.4}}, "ground_state": {"method": "r²SCAN", "program": "our DFT code", "energy_above_hull_meV_per_atom": 33, "magnetic_order": "none"}, "run_times": {"this_property": ["Our DFT code, r²SCAN single point with Bader charges (10 atoms, 504 k-points): 47 s on 4 vCPUs (Intel Xeon)."]}}